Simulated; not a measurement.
{"formula": "TlCuSe", "space_group": "P4/nmm", "property": "band gap under pressure", "method": {"name": "r²SCAN+rVV10, from cells of slightly less and more volume with the shape and atoms relaxed, at 0 K", "program": "dft", "known_error": "In our tests of r²SCAN on nine mostly stiff crystals without moments, the gap's dE/d ln V was on average 1.0 eV from the measured one and its dE/dP 7 meV per GPa, though a soft crystal's error per GPa can be many times that."}, "notes": ["Its molecules, chains or layers are only weakly bound to one another, so the modulus, and any slope per GPa, is rough.", "The remaining notes are on the crystal's structure and ground state.", "r²SCAN+rVV10 puts Cu's and Ag's filled d levels too high, so such a compound's gap is typically 0.6 to 1.1 eV too narrow, and can close."], "caution": "Some of these results are doubtful; see the notes after them.", "structure": {"origin_choice": 2, "cell": {"a": 4.008, "c": 8.336}, "sites": [["Tl", "2c", 0.25, 0.25, 0.3475], ["Cu", "2a", 0.75, 0.25, 0], ["Se", "2c", 0.25, 0.25, 0.8201]], "relaxed_in": "r²SCAN+rVV10", "starting_structure": "a calculated one from the Open Quantum Materials Database"}, "values": {"gap_slope_with_pressure_meV_per_GPa": null, "gap_slope_with_log_volume_eV": null, "least_direct_gap_slope_with_log_volume_eV": null, "hydrostatic_bulk_modulus_GPa": 34.7}, "ground_state": {"method": "r²SCAN+rVV10", "program": "dft", "energy_above_hull_meV_per_atom": 26, "band_gap_eV": 0.07, "band_gap_with_spin_orbit_eV": 0.0, "magnetic_order": "none"}, "notes_on_the_results": {"notes": ["With 1% less and more volume (steps of 0.01 in ln V), and the shape and atoms relaxed, the pressure changes by +0.36 and −0.34 GPa, which is a bulk modulus of 34.7 GPa. Each 1% of volume changes a by 0.28% and c by 0.45%.", "The r²SCAN+rVV10 gap falls under 0.05 eV, which counts as none, when squeezed, so no slope is given. From the squeezed cell to the stretched one, the conduction bands begin 0.039, 0.068 and 0.096 eV above the top of the valence bands.", "Spin–orbit coupling closes the gap in r²SCAN+rVV10, so these values, which leave it out, may be far off.", "The remaining notes are on the crystal's structure and ground state.", "Another structure of this formula, one built by analogy with a form of TlAgSe, in space group Pnma, lies 11 meV per atom below the crystal."]}, "run_times": {"this_property": ["r²SCAN+rVV10 relaxation in a fixed cell, 7 runs (6 atoms, 294 k-points): from 13 s (1 step) to 28 s (4 steps) on 4 vCPUs (AMD EPYC), summing to 2.0 min.", "r²SCAN+rVV10 single point with band energies, 3 runs (6 atoms, 192 k-points): from 15 s (bands at 97 k-points) to 16 s (bands at 106 k-points) on 4 vCPUs (AMD EPYC), summing to 47 s.", "Together these used 11 vCPU-minutes."]}}